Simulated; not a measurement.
{"formula": "BaNd2ZnO5", "space_group": "I4/mcm", "property": "the electronic and static permittivities, Born charges and optical vibrations at Γ", "method": {"name": "the dielectric response, starting from the crystal as relaxed in HSEsol", "program": "our DFT code", "run_in": "HSEsol", "as_run": ["Our DFT code calculated the response to a field and the vibrations at Γ by perturbation theory in HSEsol, for the relaxed crystal. The force constants come from a coarser k-mesh than usual, and are corrected by the change that r²SCAN shows between the two."], "by_quantity": ["birefringence: HSEsol, of the electrons alone, at long wavelengths; in size", "refractive index: HSEsol, of the electrons alone, at long wavelengths"], "in_general": "Perturbation theory gives the electronic permittivity and, except in most magnets, the Born charges. Where it can't take the ground state's functional, another stands in. Harmonic vibrations give the ions' part. Against measurements, r²SCAN's electronic permittivity was typically 5% off (HSE06's 2%), at worst 31% high or 66% low, and the top frequency 3%. Across 120 crystals, r²SCAN's static permittivity was typically 4% off below 20, and 21% above. Our DFT code gives the electrons' response and force constants. A repeat uses VASP. Our own scripts take slopes where runs give only forces or Berry phases, impose symmetry and sum rules, find the modes, and apply Gonze and Lee's formulas.", "caveats": ["Our PAW files hold the 4f electrons of Nd in the core, as those of a trivalent ion, so its 4f moments and levels are left out unless a method treats that shell by name."]}, "notes": ["Our DFT code calculated the response to a field and the vibrations at Γ by perturbation theory in HSEsol, for the relaxed crystal. The force constants come from a coarser k-mesh than usual, and are corrected by the change that r²SCAN shows between the two."], "structure": {"cell": {"a": 6.699, "c": 11.443}, "sites": [["Ba", "4a", 0, 0, 0.25], ["Nd", "8h", 0.1719, 0.6719, 0], ["Zn", "4b", 0, 0.5, 0.25], ["O", "4c", 0, 0, 0], ["O", "16l", 0.1444, 0.6444, 0.3689]], "relaxed_in": "HSEsol", "starting_structure": "a measured one from the Crystallography Open Database"}, "values": {"electronic_permittivity": 4.21, "static_permittivity": 23.2, "refractive_index": 2.052, "birefringence": 0.018, "lowest_optical_vibration_at_Γ_in_cm⁻¹": 77, "highest_vibration_at_Γ_without_the_longitudinal_shift_in_cm⁻¹": 673, "highest_vibration_at_Γ_with_the_longitudinal_shift_in_cm⁻¹": 684}, "notes_on_the_results": {"notes": ["Electronic permittivity ε∞, with the ions held: 4.24 in the plane of a and b and 4.16 along c, with a mean of 4.21. Well below the gap and above the vibrations, the mean gives a refractive index of 2.052, and the birefringence is 0.018, with the lower index for a field along c.", "Born charges in e, as means over directions: Ba +2.71 (principal values +2.52, +2.52 and +3.07), Nd +3.95 (principal values +3.49, +3.96 and +4.39), Zn +2.00 (principal values +1.70, +1.70 and +2.58), O1 −2.62 (principal values −2.91, −2.91 and −2.03), O2 −2.49 (principal values −2.99, −2.28 and −2.21).", "Static permittivity, with the ions free and the cell held: 23.5 in the plane of a and b and 22.5 along c, with a mean of 23.2. Of the 19.0 that the ions add to the mean, 5.45 comes from the vibration at 188 cm⁻¹ (kinetic energy 49% Nd and 41% O), 2.84 from that at 108 cm⁻¹ (71% Ba and 13% O) and 2.51 from that at 213 cm⁻¹ (54% O, 33% Zn and 11% Nd). The lowest vibration that adds 0.1 or more is at 102 cm⁻¹ (70% Ba and 27% Nd), and adds 0.68. The polar vibrations' mean frequency, weighted by what each adds and taken over inverse squares, is 167 cm⁻¹.", "Optical vibrations at Γ, without the longitudinal shift, run from 77 to 673 cm⁻¹, and number 51. The lowest one's kinetic energy is 80% Ba and 18% Nd, and the highest one's 100% O. With the field that a long polar wave brings, the highest frequency in any direction is 684 cm⁻¹, and that vibration's kinetic energy is 88% O."]}, "run_times": {"this_calculation": ["Our DFT code, HSEsol DFPT Γ-point phonons with their ground state (18 atoms, 16 k-points): 13 min on 16 vCPUs (Intel Xeon).", "Our DFT code, r²SCAN DFPT Γ-point phonons with their ground state, 2 runs (18 atoms): 80 s (16 k-points) and 2.4 min (32 k-points) on 16 vCPUs.", "Our DFT code, HSEsol single point (18 atoms, 16 k-points): 26 s on 16 vCPUs (AMD EPYC).", "Our DFT code, HSEsol DFPT permittivity and Born charges with their ground state (18 atoms, 16 k-points): 2.6 min on 16 vCPUs (AMD EPYC).", "Together these used 5.3 vCPU-hours."]}}